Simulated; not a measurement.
{"formula": "Y2Rh2ZnAl", "space_group": "Ibam", "property": "optical response and colour of a metal", "method": {"name": "r²SCAN", "program": "dft", "known_error": "In our tests on 21 metals, its reflectance near 633 nm missed the measured one by 4 percentage points in the median, but by 19 to 28 in copper, TiN and AuAl₂, and in an earlier test by 38 in VN."}, "notes": ["The spectrum is that of independent particles, without local fields or spin–orbit coupling. The free electrons' damping isn't calculated, but taken as 0.1 eV. The transitions between bands are smeared by 0.1 eV, and their lifetimes, which would smooth peaks and dips, are left out.", "A reflectance is a flat surface's at normal incidence, and the colour is that of its mirror reflection in daylight. They and ε are means over polarisations. The film is free-standing and has that mean ε, and the sunlight is AM1.5G. The sphere is far smaller than the wavelength, and a value for a range is a mean over photon energy.", "The lowest plasmon is taken as the first energy at which ε₁ rises through zero with an ε₂ under 2, or under 5 if that zero is sharp. The strongest peak of energy loss can lie far higher. Over 8 eV ε₁ often grazes zero, so the plasmon can be many eV wide, and another zero could have counted. Its energy hasn't been tested against measurement."], "values": {"unscreened_plasma_energy_of_free_electrons_eV": 3.76, "least_unscreened_plasma_energy_over_polarisations_eV": 2.66, "polarisation_of_plasmon_and_onset": "along c", "lowest_plasmon_eV": 13.63, "interband_onset_eV": null, "reflectance_percent": {"450 nm": 54, "550 nm": 53, "633 nm": 60, "650 nm": 62}, "permittivity_at_633_nm": {"ε1": -7.3, "ε2": 16}, "interband_ε2": {"0.5 eV": 79, "0.75 eV": 55, "1 eV": 37, "1.25 eV": 33, "1.5 eV": 25, "2 eV": 15, "3 eV": 12, "5 eV": 6.2}, "plasmonic_quality_−ε1/ε2_at_633_nm": 0.46, "colour_CIELAB": {"L*": 79, "a*": 4, "b*": 1, "C*": 4}, "sunlight_absorbed_by_an_opaque_piece_percent": 37, "daylight_through_a_10_nm_film_percent": 30, "width_of_hyperbolic_range_eV": 0.0, "absorption_of_a_small_sphere_in_water_um2_per_um3": {"400 to 700 nm": 18, "700 to 1350 nm": 4.9}, "mean_interband_ε2_from_800_to_2500_nm": 43}, "structure": {"cell": {"a": 5.659, "b": 14.273, "c": 5.723}, "sites": [["Y", "8j", 0.2358, 0.1703, 0], ["Rh", "8j", 0.2306, 0.3858, 0], ["Zn", "4a", 0, 0, 0.25], ["Al", "4b", 0.5, 0, 0.25]], "relaxed_in": "r²SCAN", "starting_structure": "a calculated one from the Alexandria database"}, "ground_state": {"method": "r²SCAN", "program": "dft", "energy_above_hull_meV_per_atom": 70, "magnetic_order": "none"}, "notes_on_the_results": {"notes": ["The free electrons' plasma energy is 3.76 eV (4.1 along a, 2.7 along b and 4.3 along c). The plasmon is given for light polarised along c, where the crystal conducts best. With the transitions between bands, the lowest plasmon lies at 13.63 eV, where that polarisation's ε₁ rises through zero and ε₂, with the free electrons' part, is 0.93.", "For light polarised along c, the ε₂ of the transitions between bands is already over 1 at 0.3 eV, the lowest energy that is looked at, so no onset is given. A clear window, in which it stays under 1 just above the plasmon, is looked for only where the plasmon lies under 5 eV.", "At 633 nm, by axis, ε is −11 + 19i along a, −0.96 + 14i along b and −10 + 15i along c. Depending on the polarisation, it reflects 66% along a, 50% along b and 65% along c, a contrast of 17 points by the unrounded values.", "The absorption of a small sphere of it in water has no strong, clear peak between 0.5 and 5 eV, but rises to 83 μm² per μm³ by 5 eV. The sphere's plasmon needs ε₁ near −3.5 and a small ε₂.", "From 2.02 eV to 2.76 eV, ε₁ is negative for one polarisation and positive for another. But to count as hyperbolic it has to be larger in size than ε₂ in both, and no such range is 0.05 eV wide. Within that stretch it comes nearest at 2.28 eV, where ε is −4.9 + 14i along a, 4.6 + 15i along b and −5.7 + 14i along c."]}, "run_times": {"this_property": ["r²SCAN single point with independent-particle optics (12 atoms, 243 k-points, 180 bands, k·p interpolation between the k-points): 3.2 min on 4 vCPUs (AMD EPYC)."]}}